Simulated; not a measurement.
{"formula": "SrGa2Te4", "space_group": "I4/m", "property": "electric field gradients and quadrupole couplings", "method": {"name": "r²SCAN+rVV10", "program": "dft", "known_error": "In our tests on 74 crystals, 83 quadrupole couplings of various elements lay typically 10% from the measured ones, and within 25% four times in five, though small ones can be far off."}, "notes": ["The gradients are for atoms at rest. Vzz is the tensor's principal value of largest size. A coupling is the size of eQVzz/h, for the isotope's tabulated quadrupole moment Q (Stone, IAEA, INDC(NDS)-0833, 2021).", "Spin–orbit coupling is left out, which can move the gradients at and beside Te. In our tests it moved some heavy elements' by next to nothing, and Bi's in Bi₂Se₃ by over half.", "The remaining notes are on the crystal's structure and ground state.", "Without spin–orbit coupling, a narrow gap in r²SCAN+rVV10 of a compound of Sb, Te, Hg or Tl can be too wide as well as too narrow.", "With spin–orbit coupling a gap in r²SCAN+rVV10 is usually too narrow, so it needn't be nearer the real one than the gap without."], "caution": "The crystal's structure or ground state is in some doubt; see the notes after the results.", "structure": {"cell": {"a": 8.435, "c": 6.609}, "sites": [["Sr", "2a", 0, 0, 0], ["Ga", "4d", 0, 0.5, 0.25], ["Te", "8h", 0.1901, 0.3475, 0]], "relaxed_in": "r²SCAN+rVV10", "starting_structure": "a calculated one from the Alexandria database"}, "values": {"sites": {"Sr": {"Vzz_1e21_V_per_m2": 11.7, "asymmetry": 0.0, "isotope": "87Sr", "quadrupole_coupling_size_MHz": 86.1, "highest_NQR_line_MHz": 14.3}, "Ga": {"Vzz_1e21_V_per_m2": -0.114, "asymmetry": 0.0, "Vzz_axis": "along c", "isotope": "69Ga", "quadrupole_coupling_size_MHz": 0.471, "highest_NQR_line_MHz": 0.236}, "Te": {"Vzz_1e21_V_per_m2": -34.5, "asymmetry": 0.27}}}, "ground_state": {"method": "r²SCAN+rVV10", "program": "dft", "energy_above_hull_meV_per_atom": 83, "magnetic_order": "none"}, "notes_on_the_results": {"notes": ["By Löwdin's projections, Ga's p orbital along the axis of Vzz holds 0.59 electrons, and the two across it 0.65 each on average. These counts move charge from anions to cations, so they compare only between sites with like neighbours, and to about 0.03 electron. In our tests an imbalance of under 0.2 electron followed the gradient poorly.", "The remaining notes are on the crystal's structure and ground state.", "The crystal lies 83 meV per atom above another structure of this formula, a measured one (COD 1536651) in space group Cccm."]}, "run_times": {"this_property": ["r²SCAN+rVV10 single point with electric field gradients (7 atoms, 192 k-points): 16 s on 4 vCPUs (Intel Xeon).", "r²SCAN+rVV10 single point (7 atoms, 192 k-points): 20 s on 4 vCPUs (Intel Xeon).", "Together these used 2.4 vCPU-minutes."]}}